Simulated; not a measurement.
{"formula": "LiAgBaF6", "space_group": "P312", "property": "band gap", "method": {"name": "HSE06, without phonons or spin–orbit coupling", "program": "dft", "known_error": "We have no test on such magnets, and in our tests on 44 magnetic insulators of 3d metals HSE06 missed the measured gap by 0.7 eV on average."}, "notes": ["Whether the gap is direct is judged in the zone of the magnetic cell, which is twice as large as the crystal's primitive cell and folds its bands.", "The remaining notes are on the crystal's structure and ground state.", "r²SCAN can choose the wrong magnetic order, or give one to a crystal that really has none."], "values": {"band_gap_eV": 2.98, "gap_type": "indirect", "least_direct_gap_eV": 3.01}, "structure": {"cell": {"a": 5.381, "c": 5.642}, "sites": [["Li", "1a", 0, 0, 0], ["Ag", "1c", "1/3", "2/3", 0], ["Ba", "1f", "2/3", "1/3", 0.5], ["F", "6l", 0.037, 0.3285, 0.206]], "relaxed_in": "r²SCAN", "starting_structure": "a calculated one from the Alexandria database"}, "ground_state": {"method": "r²SCAN", "program": "dft", "energy_above_hull_meV_per_atom": 50, "band_gap_eV": 1.44, "magnetic_order": "antiferromagnetic"}, "run_times": {"this_property": ["HSE06 single point with band energies (18 atoms, 24 k-points, bands at 7 k-points, spin-polarised): 87 s on 16 vCPUs (Intel Xeon)."]}}